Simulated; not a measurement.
{"formula": "TlNiS", "space_group": "P2_1/c", "property": "plasma frequency and Fermi velocity", "method": {"name": "r²SCAN+rVV10", "program": "The DFT code and BoltzTraP2 26.3.1", "known_error": "In our tests on 28 metals, its plasma frequencies missed the measured ones by 13% in the median and were mostly too high, most of all in the magnets Fe and FeSn, at 1.7 and 2.6 times the measured."}, "notes": ["BoltzTraP2 interpolated the bands from 648 irreducible k-points. The sums over the Fermi surface are at 300 K, without spin–orbit coupling. The plasma frequency is Drude's, unscreened. All electrons are taken to have one mean free path λ, which isn't calculated. Correlations that make electrons heavier are left out."], "caution": "Some of these results are doubtful; see the notes after them.", "values": {"plasma_frequency_eV": 0.55, "rms_fermi_velocity_1e5_m_per_s": 2.4, "resistivity_times_mean_free_path_1e-16_ohm_m2": 460, "lowest_plasma_frequency_eV": 0.44, "highest_plasma_frequency_eV": 0.66, "resistivity_times_mean_free_path_along_best_axis_1e-16_ohm_m2": 311, "resistivity_times_mean_free_path_along_worst_axis_1e-16_ohm_m2": 678}, "structure": {"cell": {"a": 6.108, "b": 6.221, "c": 7.49, "beta": 119.95}, "sites": [["Tl", "4e", 0.1428, 0.0935, 0.3634], ["Ni", "4e", 0.4605, 0.6475, 0.3868], ["S", "4e", 0.3649, 0.6485, 0.6292]], "relaxed_in": "r²SCAN+rVV10", "starting_structure": "a calculated one from the Alexandria database"}, "ground_state": {"method": "r²SCAN+rVV10", "program": "dft", "energy_above_hull_meV_per_atom": 52, "magnetic_order": "none"}, "notes_on_the_results": {"notes": ["The plasma frequency is 0.66 eV at 13° from [10−1], 0.52 along [101] and 0.44 along b, with a root mean square of 0.55. On their own k-mesh, these sums have 0.041 states per eV and atom at the Fermi level.", "The resistivity times λ is 311 × 10⁻¹⁶ Ω m² at 2° from [10−1], 548 at 16° from [101] and 678 along b, with a harmonic mean of 460.", "In this method it has few carriers, whose number rests on a slight overlap of the bands, so these figures are only rough.", "The remaining notes are on the crystal's structure and ground state.", "The crystal's strongest bonds, judged by their lengths, formed layers before its relaxation, and now form a three-dimensional network.", "The ground state's bands, in r²SCAN+rVV10, touch or overlap only slightly, and that functional can close a real gap."]}, "run_times": {"this_property": ["r²SCAN+rVV10 single point with band energies, 5 runs (12 atoms, 192 k-points): from 15 s (bands at 102 k-points) to 42 s (bands at 320 k-points) on 16 vCPUs (Intel Xeon), summing to 2.4 min.", "BoltzTraP2, band interpolation and Boltzmann transport, 3 runs (12 atoms, 4 bands): from 3 s (102 irreducible k-points) to 4 s (648 irreducible k-points) on 4 vCPUs (AMD EPYC), summing to 10 s.", "Together these used 40 vCPU-minutes."]}}